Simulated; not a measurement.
{"material": "monolayer HfSe₂ on Ta(111)", "family": "contacts to monolayer semiconductors", "design": {"channel": "HfSe2", "contact": "Ta", "face": "(111)"}, "system": "monolayer HfSe₂ on Ta(111)", "channel": "HfSe₂", "contact": "Ta", "contact_structure": "bcc", "contact_face": "(111)", "method": "One unstrained sheet on a slab of the contact, relaxed in r²SCAN+rVV10 by our DFT code, with 0.1 eV of Gaussian smearing, from a structure that the learned potential PET-MAD had chosen and relaxed. The free sheet's HSE06 band edges, with spin–orbit shifts from r²SCAN in VASP, are placed by the electrostatic potential at the sheet's innermost atoms. The values are the cells' weighted mean.", "check_against_measurements": {"summary": "Against published spectra of 18 monolayers on clean conductors (such as those of Bruix et al.), hole barriers were 0.20 eV off (root mean square, and 0.64 at worst), and the change from one channel to another 0.13 eV off, while three monolayer transistors' electron barriers (Xing et al. and Liu et al.) were 0.16 to 0.63 eV under the calculated ones. The change from one contact to another is much less sure: in those spectra it was 0.23 eV off, no better than predicting no change (0.20), and in devices, mostly of thicker flakes that were calculated as one sheet, it was 0.34 eV off against 0.42, a gain that rests on one laboratory's series, with only 5 of 14 large calculated changes measured at half their size or more. One more measured contact gave no result, as its relaxation didn't settle. A later comparison, with one spectrum each of MoSSe, WSSe, PtTe₂, phosphorene, arsenene and PbI₂ (such as that of Sakano et al.), was worse: their hole barriers were 0.38 eV off (0.73 for phosphorene), and a change of channel 0.41 eV, against 0.73 for predicting none. Beyond those, only the dichalcogenides of Mo and W, PtSe₂, InSe and GaSe were compared. The other properties, the metallic compounds and most of the other contacts weren't.", "properties": {"electron barrier": {"bar": "missed, with an error of 0.23 eV in a change of contact in spectra, against 0.20 for predicting no change, though it met the bar in devices and, over all the spectra, for a change of channel", "least_change_taken_as_resolved": "0.45 eV"}, "hole barrier": {"bar": "missed, with an error of 0.23 eV in a change of contact in spectra, against 0.20 for predicting no change, though it met the bar in devices and, over all the spectra, for a change of channel", "least_change_taken_as_resolved": "0.45 eV"}}, "failed": {"a barrier's change between two contacts, against spectra": "an error in a change of 0.23 eV, against a bar of 0.40 and 0.20 for predicting no change, though it beat that against devices"}}, "limits": "This is an ideal, clean and static contact to an undoped sheet, unlike a metal that is evaporated straight onto one. The free sheet's edges are moved rigidly, which leaves out the contact's screening of the gap and the mixing of their states. Barriers read from transistors can be far lower. Only pure Fe, Co and Ni have spin, and no charge density wave is looked for, though a contact's free top layer can relax into one. The sheet can shift one thin slab's work function by up to about 0.3 eV.", "caution": "Some of these results are doubtful; see the notes after them.", "definitions": "The electron barrier is the sheet's conduction edge less the Fermi level, and the hole barrier the Fermi level less its valence edge. The spacing is between the two facing planes of atoms. The work of separation parts the two without letting either relax.", "free_sheet": {"structure": "1T", "lattice_A": [3.754, 3.754], "ionisation_energy_eV": 5.908, "electron_affinity_eV": 4.772}, "values": {"electron_barrier_eV": 0.259, "hole_barrier_eV": 0.877, "work_function_of_slab_underside_eV": 3.749, "vacuum_level_change_on_adding_sheet_eV": 1.091, "rigid_work_of_separation_J_per_m2": 1.873, "spacing_between_outer_planes_A": 1.901}, "cells": [{"contact_thickness": "8 planes", "contact_strains": [-0.0319, -0.0319], "area_A2": 158.7, "weight": 0.5, "values": {"electron_barrier_eV": 0.251, "hole_barrier_eV": 0.885, "work_function_of_slab_underside_eV": 3.804, "vacuum_level_change_on_adding_sheet_eV": 1.03, "rigid_work_of_separation_J_per_m2": 1.874, "spacing_between_outer_planes_A": 1.897}, "largest_force_eV_per_A": 0.013, "structure_from_learned_potential": {"cell_A": [[-9.386, -9.754, 0.0], [3.754, -13.006, 0.0], [0.0, 0.0, 25.751]], "symbols": ["Hf", "Se", "Se", "Hf", "Se", "Se", "Hf", "Se", "Se", "Hf", "Se", "Se", "Hf", "Se", "Se", "Hf", "Se", "Se", "Hf", "Se", "Se", "Hf", "Se", "Se", "Hf", "Se", "Se", "Hf", "Se", "Se", "Hf", "Se", "Se", "Hf", "Se", "Se", "Hf", "Se", "Se", "Ta", "Ta", "Ta", "Ta", "Ta", "Ta", "Ta", "Ta", "Ta", "Ta", "Ta", "Ta", "Ta", "Ta", "Ta", "Ta", "Ta", "Ta", "Ta", "Ta", "Ta", "Ta", "Ta", "Ta", "Ta", "Ta", "Ta", "Ta", "Ta", "Ta", "Ta", "Ta", "Ta", "Ta", "Ta", "Ta", "Ta", "Ta", "Ta", "Ta", "Ta", "Ta", "Ta", "Ta", "Ta", "Ta", "Ta", "Ta", "Ta", "Ta", "Ta", "Ta", "Ta", "Ta", "Ta", "Ta", "Ta", "Ta", "Ta", "Ta", "Ta", "Ta", "Ta", "Ta", "Ta", "Ta", "Ta", "Ta", "Ta", "Ta", "Ta", "Ta"], "positions_A": [[-3.721, -20.338, 17.22], [-3.9, -18.13, 18.739], [-1.819, -18.989, 15.788], [-5.721, -17.12, 16.983], [-5.693, -14.905, 18.595], [-3.617, -15.989, 15.796], [-7.509, -13.711, 17.053], [-7.488, -11.55, 18.6], [-5.635, -12.684, 15.484], [-1.86, -16.977, 17.582], [-1.83, -14.637, 18.751], [-0.127, -15.936, 15.798], [-3.831, -13.668, 17.24], [-3.645, -11.434, 18.567], [-2.12, -12.781, 15.361], [-5.603, -10.498, 17.045], [-5.49, -8.331, 18.597], [-3.779, -9.253, 15.212], [-0.039, -13.56, 17.005], [0.016, -11.419, 18.433], [1.793, -12.748, 15.212], [-1.848, -10.46, 16.813], [-1.737, -8.355, 18.435], [0.01, -9.392, 15.081], [-3.565, -7.248, 16.997], [-3.596, -5.159, 18.745], [-1.848, -5.837, 15.352], [1.888, -10.461, 16.795], [1.791, -8.378, 18.428], [4.036, -9.545, 15.339], [0.023, -7.238, 16.801], [0.078, -5.188, 18.557], [2.034, -6.163, 15.214], [-1.765, -3.907, 17.23], [-1.888, -1.681, 18.597], [0.005, -2.843, 15.482], [0.043, -0.697, 17.038], [-0.121, 1.47, 18.547], [1.952, 0.355, 15.469], [-3.747, -15.194, 13.362], [-5.109, -10.911, 13.501], [-6.25, -6.483, 13.363], [-0.432, -11.814, 13.656], [-1.874, -7.797, 13.659], [-3.16, -3.251, 13.358], [2.32, -8.564, 13.665], [1.227, -4.211, 13.492], [0.129, -0.041, 13.499], [-6.293, -15.888, 12.65], [-7.508, -11.563, 12.452], [-5.075, -20.184, 12.693], [-3.05, -12.611, 12.705], [-4.37, -8.345, 12.65], [-1.879, -16.983, 12.503], [-0.0, -9.393, 12.483], [-1.26, -5.144, 12.694], [1.282, -13.704, 12.652], [0.626, -6.864, 11.709], [-0.626, -2.529, 11.709], [1.877, -11.2, 11.709], [-5.632, -13.367, 11.709], [-6.883, -9.032, 11.709], [-4.38, -17.702, 11.709], [-2.503, -10.116, 11.709], [-3.754, -5.78, 11.709], [-1.252, -14.451, 11.709], [-1.877, -7.587, 10.653], [-3.129, -3.252, 10.653], [-0.626, -11.922, 10.653], [1.252, -4.335, 10.653], [3.754, -13.006, 10.653], [2.503, -8.671, 10.653], [-5.006, -10.838, 10.653], [-6.257, -6.503, 10.653], [-3.754, -15.174, 10.653], [-4.38, -8.309, 9.724], [-1.877, -16.98, 9.724], [-3.129, -12.645, 9.724], [-1.252, -5.058, 9.724], [1.252, -13.728, 9.724], [0.0, -9.393, 9.724], [-7.509, -11.561, 9.724], [-5.006, -20.231, 9.724], [-6.257, -15.896, 9.724], [-6.883, -9.032, 8.605], [-4.38, -17.702, 8.605], [-5.632, -13.367, 8.605], [-3.754, -5.78, 8.605], [-1.252, -14.451, 8.605], [-2.503, -10.116, 8.605], [-0.626, -2.529, 8.605], [1.877, -11.2, 8.605], [0.626, -6.864, 8.605], [3.754, -13.006, 7.814], [2.503, -8.671, 7.814], [1.252, -4.335, 7.814], [-6.257, -6.503, 7.814], [-3.754, -15.174, 7.814], [-5.006, -10.838, 7.814], [0.626, -16.257, 7.814], [-0.626, -11.922, 7.814], [-1.877, -7.587, 7.814], [1.252, -13.728, 7.0], [0.0, -9.393, 7.0], [-1.252, -5.058, 7.0], [-5.006, -20.231, 7.0], [-6.257, -15.896, 7.0], [-7.509, -11.561, 7.0], [-1.877, -16.98, 7.0], [-3.129, -12.645, 7.0], [-4.38, -8.309, 7.0]]}, "structure_after_dft": {"cell_A": [[-9.386, -9.754, 0.0], [3.754, -13.006, 0.0], [0.0, 0.0, 25.751]], "symbols": ["Hf", "Se", "Se", "Hf", "Se", "Se", "Hf", "Se", "Se", "Hf", "Se", "Se", "Hf", "Se", "Se", "Hf", "Se", "Se", "Hf", "Se", "Se", "Hf", "Se", "Se", "Hf", "Se", "Se", "Hf", "Se", "Se", "Hf", "Se", "Se", "Hf", "Se", "Se", "Hf", "Se", "Se", "Ta", "Ta", "Ta", "Ta", "Ta", "Ta", "Ta", "Ta", "Ta", "Ta", "Ta", "Ta", "Ta", "Ta", "Ta", "Ta", "Ta", "Ta", "Ta", "Ta", "Ta", "Ta", "Ta", "Ta", "Ta", "Ta", "Ta", "Ta", "Ta", "Ta", "Ta", "Ta", "Ta", "Ta", "Ta", "Ta", "Ta", "Ta", "Ta", "Ta", "Ta", "Ta", "Ta", "Ta", "Ta", "Ta", "Ta", "Ta", "Ta", "Ta", "Ta", "Ta", "Ta", "Ta", "Ta", "Ta", "Ta", "Ta", "Ta", "Ta", "Ta", "Ta", "Ta", "Ta", "Ta", "Ta", "Ta", "Ta", "Ta", "Ta", "Ta", "Ta"], "positions_A": [[-3.758, -20.291, 17.207], [-3.897, -18.114, 18.737], [-1.845, -18.96, 15.76], [-5.665, -17.11, 16.887], [-5.66, -14.914, 18.571], [-3.572, -15.982, 15.769], [-7.479, -13.737, 17.063], [-7.49, -11.56, 18.605], [-5.641, -12.667, 15.491], [-1.857, -16.984, 17.58], [-1.819, -14.652, 18.749], [-0.133, -15.981, 15.772], [-3.785, -13.675, 17.232], [-3.632, -11.414, 18.528], [-2.143, -12.781, 15.347], [-5.615, -10.462, 17.067], [-5.51, -8.298, 18.574], [-3.795, -9.283, 15.211], [-0.052, -13.624, 16.924], [0.011, -11.46, 18.355], [1.817, -12.749, 15.21], [-1.798, -10.426, 16.752], [-1.763, -8.326, 18.361], [0.005, -9.406, 15.057], [-3.609, -7.213, 16.91], [-3.61, -5.171, 18.746], [-1.834, -5.822, 15.333], [1.848, -10.424, 16.728], [1.834, -8.367, 18.362], [4.06, -9.57, 15.312], [0.039, -7.305, 16.729], [0.094, -5.222, 18.52], [2.02, -6.134, 15.207], [-1.785, -3.961, 17.223], [-1.909, -1.718, 18.579], [0.02, -2.842, 15.486], [0.016, -0.725, 17.062], [-0.151, 1.468, 18.513], [1.94, 0.331, 15.475], [-3.773, -15.154, 13.354], [-5.077, -10.931, 13.461], [-6.284, -6.535, 13.357], [-0.406, -11.791, 13.714], [-1.867, -7.851, 13.738], [-3.1, -3.252, 13.352], [2.265, -8.532, 13.786], [1.203, -4.224, 13.459], [0.125, -0.006, 13.463], [-6.292, -15.897, 12.661], [-7.51, -11.56, 12.516], [-5.081, -20.168, 12.682], [-3.045, -12.617, 12.693], [-4.364, -8.336, 12.664], [-1.878, -16.983, 12.582], [0.005, -9.39, 12.498], [-1.268, -5.148, 12.688], [1.272, -13.702, 12.66], [0.626, -6.864, 11.694], [-0.626, -2.529, 11.694], [1.877, -11.2, 11.694], [-5.632, -13.367, 11.694], [-6.883, -9.032, 11.694], [-4.38, -17.702, 11.694], [-2.503, -10.116, 11.694], [-3.754, -5.78, 11.694], [-1.252, -14.451, 11.694], [-1.877, -7.587, 10.65], [-3.129, -3.252, 10.65], [-0.626, -11.922, 10.65], [1.252, -4.335, 10.65], [3.754, -13.006, 10.65], [2.503, -8.671, 10.65], [-5.006, -10.838, 10.65], [-6.257, -6.503, 10.65], [-3.754, -15.174, 10.65], [-4.38, -8.309, 9.757], [-1.877, -16.98, 9.757], [-3.129, -12.645, 9.757], [-1.252, -5.058, 9.757], [1.252, -13.728, 9.757], [0.0, -9.393, 9.757], [-7.509, -11.561, 9.757], [-5.006, -20.231, 9.757], [-6.257, -15.896, 9.757], [-6.883, -9.032, 8.627], [-4.38, -17.702, 8.627], [-5.632, -13.367, 8.627], [-3.754, -5.78, 8.627], [-1.252, -14.451, 8.627], [-2.503, -10.116, 8.627], [-0.626, -2.529, 8.627], [1.877, -11.2, 8.627], [0.626, -6.864, 8.627], [3.754, -13.006, 7.798], [2.503, -8.671, 7.798], [1.252, -4.335, 7.798], [-6.257, -6.503, 7.798], [-3.754, -15.174, 7.798], [-5.006, -10.838, 7.798], [0.626, -16.257, 7.798], [-0.626, -11.922, 7.798], [-1.877, -7.587, 7.798], [1.252, -13.728, 7.06], [0.0, -9.393, 7.06], [-1.252, -5.058, 7.06], [-5.006, -20.231, 7.06], [-6.257, -15.896, 7.06], [-7.509, -11.561, 7.06], [-1.877, -16.98, 7.06], [-3.129, -12.645, 7.06], [-4.38, -8.309, 7.06]]}}, {"contact_thickness": "9 planes", "contact_strains": [-0.0319, -0.0319], "area_A2": 158.7, "weight": 0.5, "values": {"electron_barrier_eV": 0.267, "hole_barrier_eV": 0.869, "work_function_of_slab_underside_eV": 3.695, "vacuum_level_change_on_adding_sheet_eV": 1.153, "rigid_work_of_separation_J_per_m2": 1.872, "spacing_between_outer_planes_A": 1.905}, "largest_force_eV_per_A": 0.036, "structure_from_learned_potential": {"cell_A": [[-9.386, -9.754, 0.0], [3.754, -13.006, 0.0], [0.0, 0.0, 26.746]], "symbols": ["Hf", "Se", "Se", "Hf", "Se", "Se", "Hf", "Se", "Se", "Hf", "Se", "Se", "Hf", "Se", "Se", "Hf", "Se", "Se", "Hf", "Se", "Se", "Hf", "Se", "Se", "Hf", "Se", "Se", "Hf", "Se", "Se", "Hf", "Se", "Se", "Hf", "Se", "Se", "Hf", "Se", "Se", "Ta", "Ta", "Ta", "Ta", "Ta", "Ta", "Ta", "Ta", "Ta", "Ta", "Ta", "Ta", "Ta", "Ta", "Ta", "Ta", "Ta", "Ta", "Ta", "Ta", "Ta", "Ta", "Ta", "Ta", "Ta", "Ta", "Ta", "Ta", "Ta", "Ta", "Ta", "Ta", "Ta", "Ta", "Ta", "Ta", "Ta", "Ta", "Ta", "Ta", "Ta", "Ta", "Ta", "Ta", "Ta", "Ta", "Ta", "Ta", "Ta", "Ta", "Ta", "Ta", "Ta", "Ta", "Ta", "Ta", "Ta", "Ta", "Ta", "Ta", "Ta", "Ta", "Ta", "Ta", "Ta", "Ta", "Ta", "Ta", "Ta", "Ta", "Ta", "Ta", "Ta", "Ta", "Ta", "Ta", "Ta", "Ta", "Ta", "Ta", "Ta"], "positions_A": [[-8.731, -31.18, 18.222], [-8.913, -28.978, 19.742], [-6.825, -29.835, 16.794], [-10.735, -27.964, 17.982], [-10.704, -25.751, 19.592], [-8.624, -26.848, 16.796], [-12.521, -24.565, 18.042], [-12.491, -22.4, 19.588], [-10.646, -23.543, 16.475], [-6.871, -27.826, 18.586], [-6.839, -25.481, 19.743], [-5.138, -26.791, 16.804], [-8.84, -24.526, 18.231], [-8.648, -22.286, 19.55], [-7.138, -23.641, 16.34], [-10.602, -21.353, 18.03], [-10.497, -19.186, 19.586], [-8.788, -20.094, 16.199], [-5.06, -24.4, 17.983], [-4.995, -22.267, 19.418], [-3.216, -23.597, 16.202], [-6.854, -21.316, 17.788], [-6.74, -19.214, 19.421], [-4.998, -20.234, 16.07], [-8.566, -18.1, 17.991], [-8.606, -16.014, 19.746], [-6.853, -16.679, 16.351], [-3.124, -21.303, 17.78], [-3.219, -19.23, 19.426], [-0.968, -20.386, 16.335], [-4.979, -18.088, 17.792], [-4.927, -16.041, 19.555], [-2.971, -17.007, 16.205], [-6.776, -14.76, 18.24], [-6.902, -12.523, 19.585], [-5.014, -13.686, 16.486], [-4.962, -11.542, 18.036], [-5.136, -9.375, 19.541], [-3.051, -10.487, 16.47], [-3.773, -15.035, 14.508], [-4.869, -10.885, 14.512], [-6.453, -6.385, 14.689], [-0.741, -12.0, 14.515], [-1.872, -7.571, 14.371], [-3.12, -3.262, 14.372], [2.504, -8.897, 14.679], [1.227, -4.339, 14.367], [0.208, 0.112, 14.682], [-6.262, -15.985, 13.678], [-7.477, -11.538, 13.633], [-5.006, -20.232, 13.464], [-3.13, -12.646, 13.432], [-4.453, -8.262, 13.677], [-1.911, -16.97, 13.631], [0.008, -9.431, 13.63], [-1.254, -5.06, 13.49], [1.331, -13.69, 13.681], [0.626, -6.864, 12.703], [-0.626, -2.529, 12.703], [1.877, -11.2, 12.703], [-5.632, -13.367, 12.703], [-6.883, -9.032, 12.703], [-4.38, -17.702, 12.703], [-2.503, -10.116, 12.703], [-3.754, -5.78, 12.703], [-1.252, -14.451, 12.703], [-1.877, -7.587, 11.663], [-3.129, -3.252, 11.663], [-0.626, -11.922, 11.663], [1.252, -4.335, 11.663], [3.754, -13.006, 11.663], [2.503, -8.671, 11.663], [-5.006, -10.838, 11.663], [-6.257, -6.503, 11.663], [-3.754, -15.174, 11.663], [-4.38, -8.309, 10.67], [-1.877, -16.98, 10.67], [-3.129, -12.645, 10.67], [-1.252, -5.058, 10.67], [1.252, -13.728, 10.67], [0.0, -9.393, 10.67], [-7.509, -11.561, 10.67], [-5.006, -20.231, 10.67], [-6.257, -15.896, 10.67], [-6.883, -9.032, 9.731], [-4.38, -17.702, 9.731], [-5.632, -13.367, 9.731], [-3.754, -5.78, 9.731], [-1.252, -14.451, 9.731], [-2.503, -10.116, 9.731], [-0.626, -2.529, 9.731], [1.877, -11.2, 9.731], [0.626, -6.864, 9.731], [3.754, -13.006, 8.608], [2.503, -8.671, 8.608], [1.252, -4.335, 8.608], [-6.257, -6.503, 8.608], [-3.754, -15.174, 8.608], [-5.006, -10.838, 8.608], [0.626, -16.257, 8.608], [-0.626, -11.922, 8.608], [-1.877, -7.587, 8.608], [1.252, -13.728, 7.824], [0.0, -9.393, 7.824], [-1.252, -5.058, 7.824], [-5.006, -20.231, 7.824], [-6.257, -15.896, 7.824], [-7.509, -11.561, 7.824], [-1.877, -16.98, 7.824], [-3.129, -12.645, 7.824], [-4.38, -8.309, 7.824], [-1.252, -14.451, 7.0], [-2.503, -10.116, 7.0], [-3.754, -5.78, 7.0], [1.877, -11.2, 7.0], [0.626, -6.864, 7.0], [-0.626, -2.529, 7.0], [-4.38, -17.702, 7.0], [-5.632, -13.367, 7.0], [-6.883, -9.032, 7.0]]}, "structure_after_dft": {"cell_A": [[-9.386, -9.754, 0.0], [3.754, -13.006, 0.0], [0.0, 0.0, 26.746]], "symbols": ["Hf", "Se", "Se", "Hf", "Se", "Se", "Hf", "Se", "Se", "Hf", "Se", "Se", "Hf", "Se", "Se", "Hf", "Se", "Se", "Hf", "Se", "Se", "Hf", "Se", "Se", "Hf", "Se", "Se", "Hf", "Se", "Se", "Hf", "Se", "Se", "Hf", "Se", "Se", "Hf", "Se", "Se", "Ta", "Ta", "Ta", "Ta", "Ta", "Ta", "Ta", "Ta", "Ta", "Ta", "Ta", "Ta", "Ta", "Ta", "Ta", "Ta", "Ta", "Ta", "Ta", "Ta", "Ta", "Ta", "Ta", "Ta", "Ta", "Ta", "Ta", "Ta", "Ta", "Ta", "Ta", "Ta", "Ta", "Ta", "Ta", "Ta", "Ta", "Ta", "Ta", "Ta", "Ta", "Ta", "Ta", "Ta", "Ta", "Ta", "Ta", "Ta", "Ta", "Ta", "Ta", "Ta", "Ta", "Ta", "Ta", "Ta", "Ta", "Ta", "Ta", "Ta", "Ta", "Ta", "Ta", "Ta", "Ta", "Ta", "Ta", "Ta", "Ta", "Ta", "Ta", "Ta", "Ta", "Ta", "Ta", "Ta", "Ta", "Ta", "Ta", "Ta", "Ta"], "positions_A": [[-8.781, -31.122, 18.204], [-8.904, -28.949, 19.726], [-6.867, -29.815, 16.751], [-10.678, -27.953, 17.867], [-10.649, -25.757, 19.566], [-8.581, -26.815, 16.755], [-12.475, -24.597, 18.076], [-12.497, -22.403, 19.597], [-10.648, -23.507, 16.5], [-6.865, -27.826, 18.561], [-6.813, -25.501, 19.736], [-5.124, -26.836, 16.761], [-8.765, -24.514, 18.225], [-8.636, -22.253, 19.52], [-7.155, -23.619, 16.329], [-10.613, -21.293, 18.073], [-10.525, -19.132, 19.566], [-8.809, -20.133, 16.197], [-5.065, -24.458, 17.887], [-5.0, -22.315, 19.355], [-3.173, -23.599, 16.195], [-6.785, -21.266, 17.738], [-6.775, -19.173, 19.357], [-5.004, -20.239, 16.036], [-8.608, -18.061, 17.887], [-8.63, -16.023, 19.736], [-6.829, -16.673, 16.33], [-3.19, -21.269, 17.717], [-3.164, -19.215, 19.36], [-0.965, -20.42, 16.307], [-4.962, -18.172, 17.727], [-4.908, -16.073, 19.52], [-2.991, -16.966, 16.196], [-6.797, -14.827, 18.227], [-6.926, -12.573, 19.568], [-4.985, -13.698, 16.501], [-5.012, -11.568, 18.067], [-5.167, -9.377, 19.506], [-3.072, -10.514, 16.479], [-3.826, -15.051, 14.434], [-4.858, -10.833, 14.436], [-6.499, -6.36, 14.782], [-0.695, -12.047, 14.438], [-1.88, -7.605, 14.327], [-3.145, -3.249, 14.325], [2.506, -8.944, 14.739], [1.258, -4.323, 14.322], [0.243, 0.133, 14.744], [-6.275, -15.991, 13.654], [-7.484, -11.526, 13.626], [-5.003, -20.231, 13.477], [-3.129, -12.645, 13.493], [-4.458, -8.246, 13.648], [-1.92, -16.981, 13.628], [0.02, -9.429, 13.628], [-1.253, -5.06, 13.529], [1.343, -13.696, 13.655], [0.626, -6.864, 12.721], [-0.626, -2.529, 12.721], [1.877, -11.2, 12.721], [-5.632, -13.367, 12.721], [-6.883, -9.032, 12.721], [-4.38, -17.702, 12.721], [-2.503, -10.116, 12.721], [-3.754, -5.78, 12.721], [-1.252, -14.451, 12.721], [-1.877, -7.587, 11.609], [-3.129, -3.252, 11.609], [-0.626, -11.922, 11.609], [1.252, -4.335, 11.609], [3.754, -13.006, 11.609], [2.503, -8.671, 11.609], [-5.006, -10.838, 11.609], [-6.257, -6.503, 11.609], [-3.754, -15.174, 11.609], [-4.38, -8.309, 10.663], [-1.877, -16.98, 10.663], [-3.129, -12.645, 10.663], [-1.252, -5.058, 10.663], [1.252, -13.728, 10.663], [0.0, -9.393, 10.663], [-7.509, -11.561, 10.663], [-5.006, -20.231, 10.663], [-6.257, -15.896, 10.663], [-6.883, -9.032, 9.755], [-4.38, -17.702, 9.755], [-5.632, -13.367, 9.755], [-3.754, -5.78, 9.755], [-1.252, -14.451, 9.755], [-2.503, -10.116, 9.755], [-0.626, -2.529, 9.755], [1.877, -11.2, 9.755], [0.626, -6.864, 9.755], [3.754, -13.006, 8.612], [2.503, -8.671, 8.612], [1.252, -4.335, 8.612], [-6.257, -6.503, 8.612], [-3.754, -15.174, 8.612], [-5.006, -10.838, 8.612], [0.626, -16.257, 8.612], [-0.626, -11.922, 8.612], [-1.877, -7.587, 8.612], [1.252, -13.728, 7.812], [0.0, -9.393, 7.812], [-1.252, -5.058, 7.812], [-5.006, -20.231, 7.812], [-6.257, -15.896, 7.812], [-7.509, -11.561, 7.812], [-1.877, -16.98, 7.812], [-3.129, -12.645, 7.812], [-4.38, -8.309, 7.812], [-1.252, -14.451, 7.028], [-2.503, -10.116, 7.028], [-3.754, -5.78, 7.028], [1.877, -11.2, 7.028], [0.626, -6.864, 7.028], [-0.626, -2.529, 7.028], [-4.38, -17.702, 7.028], [-5.632, -13.367, 7.028], [-6.883, -9.032, 7.028]]}}], "notes_on_the_results": {"notes": ["in the first cell, the atoms of the sheet's lowest plane lie from 1.54 to 2.25 Å over the contact's top plane, and the barriers are means over places that differ by up to 0.18 eV", "in the second cell, the atoms of the sheet's lowest plane lie from 1.53 to 2.26 Å over the contact's top plane, and the barriers are means over places that differ by up to 0.25 eV", "in the slab's own method the sheet's conduction edge lies at +0.09 eV from the Fermi level, so with 0.1 eV of smearing electrons enter that band and hold the Fermi level there; the electron barrier uses HSE06's edge with its spin–orbit shift, which lies at +0.17 eV from that one", "the sheet is chemically bound, by over 1 J/m², so mixed states may lie in its gap, and the barriers only say where the free sheet's edges would lie"]}, "run_times": ["starting structure from the learned potential PET-MAD, 2 runs (111 to 120 atoms): 87 to 183 s each on 16 vCPUs (AMD EPYC).", "r²SCAN+rVV10 relaxation in our DFT code, 2 runs (111 to 120 atoms): 1,024 to 1,118 s each on 60 vCPUs (Intel Xeon).", "r²SCAN+rVV10 single point in our DFT code, 2 runs (111 to 120 atoms): 234 to 241 s each on 60 vCPUs (AMD EPYC).", "r²SCAN+rVV10 single points on the whole and its two parts in our DFT code, 2 runs (111 to 120 atoms): 233 to 266 s each on 60 vCPUs (AMD EPYC)."]}